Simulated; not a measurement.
{"formula": "Ba2Cd2As3", "space_group": "C2/m", "property": "electronic permittivity and Born charges", "method": {"name": "HSE06 perturbation theory, with the ions held, on the structure from r²SCAN+rVV10", "program": "dft", "known_error": "In our tests of HSE06 on 19 crystals without moments, the electronic permittivity was typically 2% from the measured one, and at worst 35% too low."}, "notes": ["The structure's stability wasn't tested in HSE06."], "caution": "Some of these results are doubtful; see the notes after them.", "values": {"electronic_permittivity": null, "refractive_index": null, "principal_refractive_indices": null, "birefringence": null, "reflectance_below_the_gap": null, "electronic_polarisability_Å3_per_formula_unit": null, "electronic_permittivity_tensor": null, "born_charges_e": null}, "structure": {"cell": {"a": 17.216, "b": 4.56, "c": 12.747, "beta": 126.73}, "sites": [["Ba", "4i", 0.1077, 0, 0.4521], ["Ba", "4i", 0.2314, 0, 0.8318], ["Cd", "4i", 0.0893, 0, 0.1512], ["Cd", "4i", 0.4584, 0, 0.1855], ["As", "4i", 0.1156, 0, 0.9607], ["As", "4i", 0.3482, 0, 0.7005], ["As", "4i", 0.4278, 0, 0.383]], "relaxed_in": "r²SCAN+rVV10", "starting_structure": "a measured one from the Crystallography Open Database"}, "ground_state": {"method": "r²SCAN+rVV10", "program": "dft", "energy_above_hull_meV_per_atom": 0, "magnetic_order": "none"}, "notes_on_the_results": {"notes": ["The numbers that follow are only as calculated, and are too unsure to count as results. The response to a field didn't converge with the k-points of our usual mesh, and no finer one was run.", "Electronic permittivity ε∞, with the ions held: 9.94 along b, and from 9.11 to 10.46 in the plane of a and c, with a mean of 9.84. Well below the gap and above the vibrations, the mean gives a refractive index of 3.136, and the birefringence is 0.217.", "Born charges in e, as means over directions, with their range over an element's sites: Ba +2.63, Cd +1.93 to +1.94, As −3.33 to −2.51.", "Where the gap without exact exchange is narrow or closed, as it is here, HSE06's electronic permittivity can be far off.", "The remaining notes are on the crystal's structure and ground state.", "In r²SCAN+rVV10, a gap as narrow as this crystal's is often half the real one, or less."]}, "run_times": {"this_property": ["HSE06 single point (14 atoms, 24 k-points): 80 s on 16 vCPUs (Intel Xeon).", "HSE06 DFPT permittivity and Born charges with their ground state (14 atoms, 24 k-points): 45 min on 32 vCPUs (Intel Xeon).", "Together these used 24 vCPU-hours."]}}